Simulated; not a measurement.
{"formula": "RbKAu2S2", "space_group": "Amm2", "property": "band gap", "method": {"name": "HSE06, without phonons or spin–orbit coupling, but for the values that name the coupling", "program": "dft", "known_error": "In our tests on 150 semiconductors to which it gave 1 to 4 eV, HSE06 missed the measured gap by 0.3 eV on average, and was up to about 1 eV too narrow in ionic ones."}, "notes": ["HSE06's band edges were sought on its k-mesh, at points where the ground state's bands lie at or near their edges, and where its own levels pointed to a narrower gap. So a place that symmetry doesn't fix is usually taken from those bands, and is only rough.", "The change that spin–orbit coupling makes to the gap is from HSE06 made self-consistent with it.", "In our tests on 16 gaps under 4 eV, HSE06 with the coupling was 0.2 eV narrower than measured on average, and it can be 1 eV narrower in an ionic crystal.", "Coordinates of k are in the reciprocal axes of the conventional cell."], "structure": {"cell": {"a": 6.463, "b": 6.405, "c": 8.008}, "sites": [["Rb", "2a", 0, 0, 0], ["K", "2b", 0.5, 0, 0.254], ["Au", "4c", 0.2506, 0, 0.6217], ["S", "2a", 0, 0, 0.4142], ["S", "2b", 0.5, 0, 0.83]], "relaxed_in": "r²SCAN+rVV10", "starting_structure": "a calculated one from the Open Quantum Materials Database"}, "values": {"band_gap_eV": 2.91, "gap_type": "indirect", "valence_top_at": "zone-boundary point k = (0, 0, 1)", "conduction_bottom_at": "near k = (0, 0, 0.11)", "least_direct_gap_eV": 3.18, "least_direct_gap_at": "near k = (0, 0, 0.11)", "band_gap_with_spin_orbit_eV": 2.76, "least_direct_gap_with_spin_orbit_eV": 3.03}, "ground_state": {"method": "r²SCAN+rVV10", "program": "dft", "energy_above_hull_meV_per_atom": 4, "band_gap_eV": 2.3, "band_gap_with_spin_orbit_eV": 2.15, "magnetic_order": "none"}, "run_times": {"this_property": ["HSE06 single point with band energies, 2 runs (6 atoms): 14 s (64 k-points, bands at 3 k-points) and 17 s (36 k-points, bands at 2 k-points) on 16 vCPUs (Intel Xeon).", "HSE06+SOC single point with band energies (6 atoms, 36 k-points, bands at 2 k-points): 1.8 min on 16 vCPUs (Intel Xeon).", "Together these used 36 vCPU-minutes."]}}